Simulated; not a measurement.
{"formula": "ZnGeP2", "space_group": "I-42d", "property": "point defect", "of": {"defect": "Fe on Zn's site"}, "method": {"name": "r²SCAN supercell at one k-point, searched from several starting structures in PBEsol, corrected for its size, and set against HSE06's band edges", "program": "VASP 6.6.1, with our DFT code for the band edges and the permittivity, and pydefect 0.10.1 for the correction", "known_error": "Twenty-nine levels of Ti to Cu, nearly all in tetrahedral semiconductors, were 0.2 eV from measured ones on average, but both in gaps of over 3.5 eV were 0.8 too high; formation energies were 0.5 eV off for Schottky and Frenkel pairs, nearly all in halides, and a like calculation of neutral oxygen vacancies was 0.8 eV off."}, "notes": ["Charges from +2 to −4 were calculated, in a supercell of 48 atoms whose images lie 10.1 Å apart. There, at one mean-value k-point, away from Γ, VASP relaxed 32 defect structures with PBEsol, and then, with r²SCAN, the best at each charge that the defect held. A relaxation stops, often at its first step in the second functional, once it is predicted to gain under 4 meV more in the first or 8 meV in the second, and that gain is counted. One that runs out of steps may have up to 50 meV left. The size correction (after Kumagai and Oba) uses a static permittivity of 12.1 to 12.4 by axis.", "Where Fe has a partly filled d or f shell, its levels are less sure, since r²SCAN misplaces such a shell.", "The remaining notes are on the crystal's structure and ground state.", "The gap in r²SCAN is typically 20 to 30% too narrow, by our tests."], "caution": "Some of these results are doubtful; see the notes after them.", "values": {"host_band_gap_eV": 1.89, "stable_charges": [1, 0, -1], "transition_levels": [{"charges": "+1/0", "above_valence_band_eV": 0.16, "below_conduction_band_eV": 1.73}, {"charges": "0/-1", "above_valence_band_eV": 0.98, "below_conduction_band_eV": 0.91}], "formation_energy_with_fermi_level_at_valence_band_top_eV": {"+2": 1.4, "+1": 0.97, "0": 1.12, "-1": 2.1, "-2": 4.25, "-3": 6.71}, "formation_energy_with_fermi_level_in_mid_gap_eV": 1.12, "growth_for_these_energies": {"favours_the_defect": "most", "chemical_potentials_from_elements_at_0_K_eV": {"Fe": -0.5, "Zn": -0.36}, "in_equilibrium_with": ["elemental Ge", "solid FeP₂ from the Materials Project"]}, "unpaired_electrons": {"+1": 5, "0": 4, "-1": 3}, "capture_of_a_carrier": {"charge_before": -1, "captures": "hole", "zero_phonon_line_eV": 0.98, "relaxation_energy_eV": 0.15, "mean_phonon_energy_meV": 33, "huang_rhys_factor": 4.6, "classical_barrier_to_nonradiative_capture_eV": 1.15, "emission_peak_if_radiative_eV": 0.83, "emission_width_at_300_K_eV": 0.22}}, "structure": {"cell": {"a": 5.447, "c": 10.73}, "sites": [["Zn", "4a", 0, 0, 0], ["Ge", "4b", 0, 0, 0.5], ["P", "8d", 0.2542, 0.25, 0.125]], "relaxed_in": "r²SCAN", "starting_structure": "a measured one from the Crystallography Open Database"}, "ground_state": {"method": "r²SCAN", "program": "our DFT code", "energy_above_hull_meV_per_atom": 0, "magnetic_order": "none"}, "notes_on_the_results": {"notes": ["Aligned by the mean electrostatic potential, HSE06's valence-band top lies 0.29 eV below r²SCAN's, and its conduction-band bottom 0.16 eV above r²SCAN's, whose gap is 1.45 eV with the supercell's settings. Unless it is said below, a deep level stays put while those edges move, so its depth changes by that edge's shift.", "At a charge of 0, with four unpaired electrons and 91% of the atoms' spin on one Fe, it has 4 P at 2.32 Å, where Zn had 4 P at 2.36 Å. At a charge of −1, with three unpaired electrons and 94% of the atoms' spin on one Fe, it has 4 P at 2.25 Å, where Zn had 4 P at 2.36 Å. At a charge of +1, with five unpaired electrons and 83% of the atoms' spin on one Fe, it has 4 P at 2.34 Å, where Zn had 4 P at 2.36 Å.", "At a charge of −1 the defect can capture a hole from the valence-band top, which frees 0.98 eV. The atoms then move, by 1.2 amu^½ Å in mass-weighted distance, and give 0.15 eV to phonons, so the emission peaks at 0.83 eV. Of that relaxation, 0.03 eV is the correction for the cell's size, mostly for the ions' polarisation beyond it. The motion and its forces are only those within the cell. By the forces that set off that motion, the phonons' mean energy is 33 meV, and so the Huang–Rhys factor is 4.6. That makes the band 0.16 eV wide at half its height in the cold, and 0.22 eV at 300 K. The two states' parabolas cross 1.1 eV up, which is the classical barrier to capture without light. Any error in HSE06's gap passes into these energies. Stiff modes rule the phonons' mean energy, so the Huang–Rhys factor is a lower bound. This isn't the light of a transition within Fe's own d or f shells, which wasn't calculated. In our tests in GaN, this method's emission peaks were 0.15 to 0.9 eV too low.", "With the Fermi level at the valence-band top, the formation energy is 9.34 eV at a charge of −4. By these runs that charge is never stable, and in a larger cell the defect may not keep it.", "At a charge of +2, where it isn't stable, the last carriers may be the band's own, which only so small a cell holds near the defect. The level (+1/0) lies inside r²SCAN's own valence band, and would leave the gap if it moved with that edge to HSE06's. An electron that might trap itself beside it wasn't sought. Only the nearest neighbours are listed, so longer bonds may be left out.", "The remaining notes are on the crystal's structure and ground state.", "Learned potentials relaxed some other structures of this formula and put them higher, and DFT didn't calculate them, so one may still be lower."]}, "run_times": {"this_property": ["Our DFT code, r²SCAN single point (8 atoms, 75 k-points): 3 s on 4 vCPUs (AMD EPYC).", "Our DFT code, HSE06 single point with band energies (8 atoms, 5×5×5 k-mesh, bands at 3 k-points): 34 s on 16 vCPUs (AMD EPYC).", "Our DFT code, r²SCAN single point with band energies (8 atoms, 147 k-points, bands at 4 k-points): 4 s on 4 vCPUs (AMD EPYC).", "Our DFT code, r²SCAN DFPT Γ-point phonons, permittivity and Born charges with their ground state (8 atoms, 5×5×5 k-mesh, 6×6×6 k-mesh for the field's response in a reduced basis): 2.2 min on 16 vCPUs (Intel Xeon).", "pydefect, finite-size charge corrections, 40 runs: 2 to 4 s each on 4 vCPUs, summing to 92 s.", "Its runs, timed or not, include those on the perfect crystal, and any on an element, but not those behind its hull of competing phases."]}}